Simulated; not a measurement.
{"formula": "Sr5CaS6", "space_group": "C2/m", "property": "Bader charges", "method": {"name": "r²SCAN+rVV10, with Bader's analysis of the density", "program": "our DFT code", "known_error": "In our tests on over 100 crystals, our DFT code's and VASP's mean charges of an element differed by 0.01 e in the median, and by about 0.3 e at most, in perchlorates, where our DFT code's match a calculation with all the electrons."}, "notes": ["A Bader charge is not an oxidation state: in a salt it's usually smaller, and in an alloy it also counts how the atoms share the space.", "Our own script averages the atoms' charges, and gives any maximum of the density on a bond between two like atoms of a non-metal or metalloid to those atoms.", "The remaining notes are on the crystal's structure and ground state.", "The gap in r²SCAN+rVV10 is typically 20 to 30% too narrow, by our tests."], "values": {"mean_charges_e": {"Sr": 1.52, "Ca": 1.54, "S": -1.52}, "mean_basin_volumes_Å3": {"Sr": 18.6, "Ca": 14.0, "S": 35.1}}, "structure": {"cell": {"a": 7.303, "b": 12.649, "c": 7.301, "beta": 109.48}, "sites": [["Sr", "2a", 0, 0, 0], ["Sr", "4g", 0, 0.3329, 0], ["Sr", "4h", 0, 0.1665, 0.5], ["Ca", "2d", 0, 0.5, 0.5], ["S", "4i", 0.2562, 0, 0.7451], ["S", "8j", 0.2448, 0.3371, 0.7457]], "relaxed_in": "r²SCAN+rVV10", "starting_structure": "a calculated one from the Alexandria database"}, "ground_state": {"method": "r²SCAN+rVV10", "program": "our DFT code", "energy_above_hull_meV_per_atom": 10, "magnetic_order": "none"}, "run_times": {"this_property": ["Our DFT code, r²SCAN+rVV10 single point with Bader charges (12 atoms, 5×5×5 k-mesh): 12 s on 16 vCPUs (AMD EPYC)."]}}